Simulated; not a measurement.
{"formula": "Cs2HfI5Cl", "space_group": "I4mm", "property": "relaxed structure and formation energy", "method": {"name": "r²SCAN+rVV10", "program": "our DFT code"}, "notes": ["A learned potential took the relaxation's first steps, and DFT finished it. No distortion of lower symmetry was looked for, except any that an order of spins or orbitals brings, so the crystal may be unstable against one.", "The values with spin–orbit coupling rest on a further run, with no atom moved. All the others leave it out. In our tests on six compounds, our DFT code and VASP differed by 0.01 eV per atom on average in the coupling's effect on the formation energy.", "The hull is built from a list of measured and predicted phases of these elements, in the same method. Most of those were relaxed by a learned potential and then loosely by DFT, which in a few left the potential's cell as it was.", "In our tests the cohesive energies of 22 transition metals missed by 0.4 eV per atom on average, and a compound carries its elements' errors in proportion.", "A label such as I1 counts that element's sites, in the structure's order.", "The formation energy is relative to bcc Cs, hcp Hf, solid I₂ and Cl₂ molecules.", "Our list of phases has no other structure of this formula, so none was compared.", "The gap of a halide in r²SCAN+rVV10 is typically 25 to 35% too narrow, by our tests.", "With spin–orbit coupling a gap in r²SCAN+rVV10 is usually too narrow, so it needn't be nearer the real one than the gap without."], "values": {"formation_energy_eV_per_atom": -1.606, "energy_above_hull_meV_per_atom": 11, "cohesive_energy_eV_per_atom": 3.48, "band_gap_eV": 2.37, "gap_is_direct": false, "least_direct_gap_eV": 2.39, "density_g_per_cm3": 4.93, "volume_Å3_per_atom": 41.67, "magnetic_order": "none", "formation_energy_with_spin_orbit_eV_per_atom": -1.594, "band_gap_with_spin_orbit_eV": 2.11, "least_direct_gap_with_spin_orbit_eV": 2.11, "dimensions_of_bonding": 3, "is_polar": true, "nearest_neighbours_Å": {"Hf–Cl": 2.41, "Hf–I": 2.85, "Cs–I": 4.03}, "neighbours": {"Cs": "10 I (8 at 4.03 and 2 at 4.09 Å) and 2 Cl at 4.10 Å [CsI₁₀Cl₂ cuboctahedron]", "Hf": "1 Cl at 2.41 Å and 5 I at 2.85 Å [HfClI₅ octahedron]", "I1": "1 Hf at 2.85 Å and 4 Cs at 4.09 Å", "I2": "1 Hf at 2.85 Å and 4 Cs at 4.03 Å", "Cl": "1 Hf at 2.41 Å and 4 Cs at 4.10 Å"}, "lowest_mixture_of_other_formulas": [{"formula": "Cs2HfI6", "space_group": "Fm-3m", "share_of_atoms": 0.833, "formation_energy_eV_per_atom": -1.458, "structure_is_from": "the Materials Project"}, {"formula": "Cs2HfCl6", "space_group": "Fm-3m", "share_of_atoms": 0.167, "formation_energy_eV_per_atom": -2.414, "structure_is_from": "the Materials Project"}], "energy_above_that_mixture_meV_per_atom": 11}, "structure": {"cell": {"a": 8.173, "c": 11.23}, "sites": [["Cs", "4b", 0, 0.5, 0], ["Hf", "2a", 0, 0, 0.2441], ["I", "2a", 0, 0, 0.4981], ["I", "8c", 0.2467, 0.2467, 0.25], ["Cl", "2a", 0, 0, 0.0293]], "relaxed_in": "r²SCAN+rVV10", "before_relaxation": {"source": "a calculated one from the Alexandria database", "space_group": "I4mm", "cell": {"a": 8.474, "c": 11.642}, "sites": [["Cs", "4b", 0, 0.5, 0], ["Hf", "2a", 0, 0, 0.2449], ["I", "2a", 0, 0, 0.492], ["I", "8c", 0.2398, 0.2398, 0.2491], ["Cl", "2a", 0, 0, 0.0377]]}}, "notes_on_the_results": {"notes": ["No moments survive from a start with parallel spins.", "The band gap is indirect, from Γ to the zone-boundary point k = (0, 0, 1). The least direct gap lies at Γ. Here k is in the reciprocal axes of the conventional cell."], "on_the_method": {"known_error": "On compounds with a large volume per atom in our tests, it missed measured formation enthalpies by 0.06 eV per atom and volumes by 1.7% on average. Its competing phases and elements may have used any of our builds. Put on one zero, their energies agreed within 0.13 meV per atom in nine of ten, but about one magnetic run in fifty ended in another state."}}, "run_times": {"relaxation_and_ground_state": ["The learned potential PET-MAD, first guess at the structure, which DFT may not use (9 atoms): 9 s on 4 vCPUs (AMD EPYC).", "Our DFT code, r²SCAN+rVV10 single point, 2 runs (9 atoms): 18 s (16 k-points) and 25 s (3×3×3 k-mesh, spin-polarised) on 4 vCPUs (Intel Xeon).", "Our DFT code, r²SCAN+rVV10 relaxation (9 atoms, 3×3×3 k-mesh, 6 steps): 37 s on 4 vCPUs (Intel Xeon).", "Our DFT code, r²SCAN+rVV10 relaxation (9 atoms, 5×5×5 k-mesh, 2 steps): 8 s on 16 vCPUs (Intel Xeon).", "Our DFT code, r²SCAN+rVV10 single point with band energies, 2 runs (9 atoms, 3×3×3 k-mesh): 21 s (bands at 11 k-points) and 43 s (bands at 37 k-points) on 4 vCPUs (Intel Xeon).", "Our DFT code, r²SCAN+rVV10+SOC single point with band energies, 2 runs (9 atoms, 16 k-points): 8 s (bands at 10 k-points) and 21 s (with a search for the band edges over many further k-points) on 16 vCPUs.", "Together these used 20 vCPU-minutes."]}}